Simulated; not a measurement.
{"formula": "CsLaGe2Br8", "space_group": "P-1", "property": "effective masses", "method": {"name": "r²SCAN+rVV10 without spin–orbit coupling or phonons, as the bare bands' conductivity masses, averaged over each edge's carriers at 300 K", "program": "The DFT code and BoltzTraP2 26.3.1", "known_error": "In our tests against HSE06 with spin–orbit coupling, r²SCAN's mean masses were 8% off for the electrons of 12 semiconductors and 13% off for the holes of nine, which were mostly too light."}, "notes": ["A carrier's mass is the harmonic mean over directions.", "The distance to the next band is the least at one k-point, among the states within 0.1 eV of the edge.", "Coordinates of k are in the reciprocal axes of the conventional cell.", "The remaining notes are on the crystal's structure and ground state.", "The gap of a halide in r²SCAN+rVV10 is typically 25 to 35% too narrow, by our tests."], "caution": "The crystal's structure or ground state is in some doubt; see the notes after the results.", "values": {"electron_mass_mₑ": 1.4, "electron_masses_by_direction_mₑ": {"at 18° from [1−1−1]": 0.85, "at 22° from b": 1.7, "at 27° from a": 2.9}, "electron_density_of_states_mass_mₑ": 2.3, "effective_density_of_conduction_states_at_300_K_per_cm3": 8.9e+19, "conduction_bottom_at": "near k = (0.33, −0.3, 0.15)", "distance_to_the_next_conduction_band_eV": 0.18, "hole_mass_mₑ": 2.4, "hole_masses_by_direction_mₑ": {"at 16° from [111]": 1.6, "at 9° from [01−1]": 2.4, "at 28° from the normal to the bc plane": 4.2}, "hole_density_of_states_mass_mₑ": 3.2, "effective_density_of_valence_states_at_300_K_per_cm3": 1.4e+20, "valence_top_at": "Γ", "distance_to_the_next_valence_band_eV": 0.1}, "structure": {"cell": {"a": 6.52, "b": 6.993, "c": 9.971, "alpha": 100.61, "beta": 84.87, "gamma": 92.57}, "sites": [["Cs", "1a", 0, 0, 0], ["La", "1b", 0, 0, 0.5], ["Ge", "2i", 0.4718, 0.4973, 0.261], ["Br", "2i", 0.2735, 0.1337, 0.2883], ["Br", "2i", 0.2578, 0.6461, 0.4804], ["Br", "2i", 0.2355, 0.5648, 0.0997], ["Br", "2i", 0.2664, 0.1693, 0.7153]], "relaxed_in": "r²SCAN+rVV10", "starting_structure": "a calculated one from the Alexandria database"}, "ground_state": {"method": "r²SCAN+rVV10", "program": "dft", "energy_above_hull_meV_per_atom": 104, "magnetic_order": "none"}, "notes_on_the_results": {"notes": ["The remaining notes are on the crystal's structure and ground state.", "The crystal's relaxation moved far from the starting structure."]}, "run_times": {"this_property": ["r²SCAN+rVV10 single point with band energies, 5 runs (12 atoms, 24 k-points): from 16 s (bands at 71 k-points) to 31 s (bands at 320 k-points) on 16 vCPUs (Intel Xeon), summing to 2.1 min.", "r²SCAN+rVV10 single point with band energies (12 atoms, 24 k-points, bands at 1 k-point): 15 s on 4 vCPUs (Intel Xeon).", "BoltzTraP2, band interpolation and Boltzmann transport (12 atoms, 9 bands, 594 irreducible k-points): 7 s on 4 vCPUs (AMD EPYC).", "Together these used 35 vCPU-minutes."]}}